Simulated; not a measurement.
{"formula": "CaPtSn4", "space_group": "P2_1/m", "property": "electric field gradients and quadrupole couplings", "method": {"name": "r²SCAN", "program": "dft", "known_error": "These runs use's own PAW data, which differ from the ground state's."}, "notes": ["The gradients are for atoms at rest. Vzz is the tensor's principal value of largest size. A coupling is the size of eQVzz/h, for the isotope's tabulated quadrupole moment Q (Stone, IAEA, INDC(NDS)-0833, 2021). A site's number counts its element's sites in the structure's order.", "Spin–orbit coupling is left out, which can move the gradients at and beside Pt and Sn. In our tests it moved some heavy elements' by next to nothing, and Bi's in Bi₂Se₃ by over half.", "We haven't compared a gradient at Pt with measurement, so the known error doesn't cover it.", "The remaining notes are on the crystal's structure and ground state.", "r²SCAN puts grey tin, the reference for Sn, about 0.1 eV per atom too far below white tin, the metal (against the real difference in Mehl et al., arXiv:2010.07168). So a metal's formation energy can be about 0.1 eV too high for each Sn atom, as our fit to measured intermetallics also finds, with a wide scatter. That changes its energy above the hull only where elemental Sn is a competing phase."], "caution": "Some of these results are doubtful; see the notes after them.", "values": {"sites": {"Ca": {"Vzz_1e21_V_per_m2": 1.36, "asymmetry": 0.24, "isotope": "43Ca", "quadrupole_coupling_size_MHz": 1.34, "highest_NQR_line_MHz": 0.285}, "Pt": {"Vzz_1e21_V_per_m2": -2.43, "asymmetry": 0.21, "Vzz_axis": "along a"}, "Sn1": {"Vzz_1e21_V_per_m2": -5.62, "asymmetry": 0.85}, "Sn2": {"Vzz_1e21_V_per_m2": -11.9, "asymmetry": 0.08}, "Sn3": {"Vzz_1e21_V_per_m2": 14.6, "asymmetry": 0.12}}}, "structure": {"cell": {"a": 4.339, "b": 7.86, "c": 8.993, "beta": 103.32}, "sites": [["Ca", "2e", 0.3613, 0.25, 0.7364], ["Pt", "2e", 0.7135, 0.25, 0.4193], ["Sn", "2a", 0, 0, 0], ["Sn", "2e", 0.5543, 0.25, 0.1089], ["Sn", "4f", 0.1888, 0.0354, 0.3702]], "relaxed_in": "r²SCAN", "starting_structure": "a calculated one from the Alexandria database"}, "ground_state": {"method": "r²SCAN", "program": "dft", "energy_above_hull_meV_per_atom": 106, "magnetic_order": "none"}, "notes_on_the_results": {"notes": ["By Löwdin's projections in the DFT code, Pt's d orbitals hold 9.04 electrons, and dxy + dx²−y² − (dxz + dyz)/2 − dz² is +0.03, with z along the axis of Vzz. These counts move charge from anions to cations, so they compare only between sites with like neighbours, and to about 0.03 electron. A positive imbalance makes Vzz more positive, but uneven p orbitals, which aren't counted, often outweigh it.", "The gradient at Pt is what is left of large parts that cancel.", "At Ca, Sn1, Sn2 and Sn3, a coarser mesh of k-points may change the gradient by up to a quarter, or by 0.04 × 10²¹ V/m² where it is small.", "Where the asymmetry is near 1, Vzz's sign and axis say little."]}, "run_times": {"this_property": ["r²SCAN single point with electric field gradients (12 atoms, 600 k-points): 1.9 min on 4 vCPUs (Intel Xeon).", "r²SCAN single point with electric field gradients on a coarser k-mesh as a check (12 atoms, 350 k-points): 94 s on 4 vCPUs (Intel Xeon).", "r²SCAN single point (12 atoms, 330 k-points): 20 s on 16 vCPUs (AMD EPYC).", "Together these used 19 vCPU-minutes."]}}